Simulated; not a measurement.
{"formula": "Y(NH3)5(BH4)3", "space_group": "P6_3", "property": "orbital make-up of the electronic states", "method": {"name": "r²SCAN+rVV10, with Löwdin's projections of the states", "program": "our DFT code", "known_error": "In our tests on 61 crystals, our DFT code and VASP agreed within 0.05 eV on a centre and 1 point on a share nine times in ten, but another choice of orbitals often changes a share by 10 to 60% of itself, and typically moves a centre by 0.1 eV, or by 0.3 for an early metal's d and 0.7 for a metal's p."}, "notes": ["Our DFT code projects the states on free atoms' orbitals, made orthogonal by Löwdin's method, and our own script averages over energy, so counts and shares are approximate.", "A shell's centre is the mean energy of the middle 80% of its filled states, over all its element's atoms, and its marks are the means around their 10% and 90% points. Its count includes its share of the bonds, so a formally empty shell has one too.", "What a shell has below the lowest energy that is counted, as in the 2s bands of N, O and F, is left out, so its count can be short.", "Energies are from the valence-band top, and states are counted down to −12 eV. A shell may have gaps between its marks, so its centre is a mean and needn't be a level. Weight in a distant band can pull a mark far out, and the centre too.", "The shares of the highest filled and the lowest empty state are means over any states that are degenerate with them. Those within 0.3 eV can differ, since a flatter band nearby can outweigh that state.", "The rest of the states lies in shells that aren't named, such as most elements' outer s, or in no orbital, as between the atoms. Most metals' empty p shells aren't projected on, so their neighbours' counts and shares take in part of that weight.", "The d shell of Y is wide enough to take in part of the neighbours' states, so its weight in the filled states can be too high.", "The remaining notes are on the crystal's structure and ground state.", "In a crystal of molecules, the gap in r²SCAN+rVV10 was typically 35 to 45% narrower than by G₀W₀ in our tests."], "structure": {"cell": {"a": 9.124, "c": 9.247}, "sites": [["N", "2b", "1/3", "2/3", 0], ["N", "2b", "1/3", "2/3", 0.5274], ["N", "6c", 0.0681, 0.39, 0.3131], ["H", "6c", 0.0472, 0.6665, 0.3648], ["H", "6c", 0.0246, 0.218, 0.7177], ["H", "6c", 0.066, 0.2922, 0.2583], ["H", "6c", 0.0383, 0.6071, 0.7858], ["H", "6c", 0.054, 0.3533, 0.4186], ["H", "6c", 0.0778, 0.6437, 0.1524], ["H", "6c", 0.1519, 0.471, 0.7419], ["H", "6c", 0.2292, 0.5682, 0.5742], ["H", "6c", 0.2358, 0.5598, 0.9557], ["Y", "2b", "1/3", "2/3", 0.2692], ["B", "6c", 0.0136, 0.3425, 0.7444]], "relaxed_in": "r²SCAN+rVV10", "starting_structure": "a calculated one from the Materials Project"}, "values": {"filled_shells": {"N 2p": {"electrons_per_atom": 4.3, "centre_eV": -4.3, "lower_mark_eV": -6.3, "upper_mark_eV": -1.2}, "H 1s": {"electrons_per_atom": 0.7, "centre_eV": -3.46, "lower_mark_eV": -6.8, "upper_mark_eV": -0.5}, "Y 4d": {"electrons_per_atom": 1.2, "centre_eV": -2.05, "lower_mark_eV": -6.1, "upper_mark_eV": -0.7}, "B 2p": {"electrons_per_atom": 2.8, "centre_eV": -0.82, "lower_mark_eV": -2.0, "upper_mark_eV": -0.3}}, "shares_within_0.3_eV_of_the_valence_band_top_percent": {"H 1s": 35, "B 2p": 32, "N 2p": 28, "Y 4d": 1, "the rest": 5}, "shares_within_0.3_eV_of_the_conduction_band_bottom_percent": {"Y 4d": 81, "H 1s": 7, "B 2p": 7, "the rest": 4}, "shares_of_the_highest_filled_state_percent": {"N 2p": 36, "H 1s": 32, "B 2p": 28, "the rest": 5}, "shares_of_the_lowest_empty_state_percent": {"Y 4d": 79, "H 1s": 9, "B 2p": 8, "the rest": 3}}, "ground_state": {"method": "r²SCAN+rVV10", "program": "our DFT code", "energy_above_hull_meV_per_atom": 35, "magnetic_order": "none"}, "run_times": {"this_property": ["Our DFT code, r²SCAN+rVV10 single point with density of states (72 atoms, 48 k-points, 294-point k-mesh for the density of states): 83 s on 16 vCPUs (AMD EPYC)."]}}